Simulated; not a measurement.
{"formula": "HfTaCN", "space_group": "R3m", "property": "orbital make-up of the electronic states", "method": {"name": "r²SCAN, with Löwdin's projections of the states", "program": "our DFT code", "known_error": "In our tests on 61 crystals, our DFT code and VASP agreed within 0.05 eV on a centre and 1 point on a share nine times in ten, but another choice of orbitals often changes a share by 10 to 60% of itself, and typically moves a centre by 0.1 eV, or by 0.3 for an early metal's d and 0.7 for a metal's p."}, "notes": ["Our DFT code projects the states on free atoms' orbitals, made orthogonal by Löwdin's method, and our own script averages over energy, so counts and shares are approximate.", "A shell's centre is the mean energy of the middle 80% of its filled states, over all its element's atoms, and its marks are the means around their 10% and 90% points. Its count includes its share of the bonds, so a formally empty shell has one too.", "What a shell has below the lowest energy that is counted, as in the 2s bands of N, O and F, is left out, so its count can be short.", "Energies are from the Fermi level, and states are counted down to −12 eV. A shell may have gaps between its marks, so its centre is a mean and needn't be a level. Weight in a distant band can pull a mark far out, and the centre too.", "Densities of states are of both spins, and are converged to about 5%, except beside narrow peaks and in dips. Those at the Fermi level are averaged over about 0.1 eV, so beside a steep edge they take in its tail.", "The rest of the states lies in shells that aren't named, such as most elements' outer s, or in no orbital, as between the atoms. Most metals' empty p shells aren't projected on, so their neighbours' counts and shares take in part of that weight.", "These states are calculated without spin–orbit coupling, which would split Hf 5d and Ta 5d."], "values": {"filled_shells": {"Hf 5d": {"electrons_per_atom": 2.4, "centre_eV": -4.56, "lower_mark_eV": -7.4, "upper_mark_eV": -0.9}, "Ta 5d": {"electrons_per_atom": 3.3, "centre_eV": -4.42, "lower_mark_eV": -7.3, "upper_mark_eV": -0.6}, "C 2p": {"electrons_per_atom": 3.3, "centre_eV": -4.75, "lower_mark_eV": -6.9, "upper_mark_eV": -2.7}, "N 2p": {"electrons_per_atom": 4.2, "centre_eV": -5.71, "lower_mark_eV": -7.5, "upper_mark_eV": -2.9}}, "states_at_the_fermi_level_per_eV_per_atom": 0.29, "mean_states_per_eV_per_atom_in_ranges_from_the_fermi_level": {"−1.5 to 0 eV": 0.24, "−0.3 to 0 eV": 0.27, "0 to 0.3 eV": 0.29, "0 to 1.5 eV": 0.32}, "shares_at_the_fermi_level_percent": {"Ta 5d": 53, "Hf 5d": 24, "N 2p": 11, "C 2p": 8, "the rest": 4}, "states_at_the_fermi_level_per_eV_per_atom_of_its_element": {"Hf 5d": 0.27, "Ta 5d": 0.61, "C 2p": 0.095, "N 2p": 0.13}}, "structure": {"cell": {"a": 3.18, "c": 15.665}, "sites": [["Hf", "3a", 0, 0, 0], ["Ta", "3a", 0, 0, 0.4933], ["C", "3a", 0, 0, 0.7495], ["N", "3a", 0, 0, 0.245]], "relaxed_in": "r²SCAN", "starting_structure": "a calculated one from the Materials Project"}, "ground_state": {"method": "r²SCAN", "program": "our DFT code", "energy_above_hull_meV_per_atom": 65, "magnetic_order": "none"}, "notes_on_the_results": {"notes": ["Within 1.5 eV of the Fermi level the density of states, per eV and atom and averaged over about 0.1 eV, is highest (0.41) at +1.40 eV. Within 1.5 eV of the Fermi level it is lowest (0.17) at the lower end of that range."]}, "run_times": {"this_property": ["Our DFT code, r²SCAN single point with density of states (4 atoms, 13×13×13 k-mesh, 24×24×24 k-mesh for the density of states): 20 s on 16 vCPUs (AMD EPYC)."]}}